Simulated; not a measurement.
{"formula": "Y3IrAl3SnSi", "space_group": "P-6", "property": "orbital make-up of the electronic states", "method": {"name": "r²SCAN, with Löwdin's projections of the states", "program": "our DFT code", "known_error": "In our tests on 61 crystals, our DFT code and VASP agreed within 0.05 eV on a centre and 1 point on a share nine times in ten, but another choice of orbitals often changes a share by 10 to 60% of itself, and typically moves a centre by 0.1 eV, or by 0.3 for an early metal's d and 0.7 for a metal's p."}, "notes": ["Our DFT code projects the states on free atoms' orbitals, made orthogonal by Löwdin's method, and our own script averages over energy, so counts and shares are approximate.", "A shell's centre is the mean energy of the middle 80% of its filled states, over all its element's atoms, and its marks are the means around their 10% and 90% points. Its count includes its share of the bonds, so a formally empty shell has one too.", "Energies are from the Fermi level, and states are counted down to −12 eV, or −17 for Y 4d, Al 3p, Sn 5s, Sn 5p and Si 3p. A shell may have gaps between its marks, so its centre is a mean and needn't be a level. Weight in a distant band can pull a mark far out, and the centre too.", "Densities of states are of both spins, and are converged to about 5%, except beside narrow peaks and in dips. Those at the Fermi level are averaged over about 0.1 eV, so beside a steep edge they take in its tail.", "The rest of the states lies in shells that aren't named, such as most elements' outer s, or in no orbital, as between the atoms. Most metals' empty p shells aren't projected on, so their neighbours' counts and shares take in part of that weight.", "The d shell of Y is wide enough to take in part of the neighbours' states, so its weight in the filled states and at the Fermi level can be too high.", "These states are calculated without spin–orbit coupling, which would split Ir 5d and Sn 5p."], "structure": {"cell": {"a": 7.063, "c": 4.273}, "sites": [["Y", "3j", 0.4144, 0.0117, 0], ["Ir", "1a", 0, 0, 0], ["Al", "3k", 0.2289, 0.2194, 0.5], ["Sn", "1d", "1/3", "2/3", 0.5], ["Si", "1f", "2/3", "1/3", 0.5]], "relaxed_in": "r²SCAN", "starting_structure": "a calculated one from the Open Quantum Materials Database"}, "values": {"filled_shells": {"Y 4d": {"electrons_per_atom": 2.2, "centre_eV": -2.73, "lower_mark_eV": -6.9, "upper_mark_eV": -0.6}, "Ir 5d": {"electrons_per_atom": 8.1, "centre_eV": -3.18, "lower_mark_eV": -4.7, "upper_mark_eV": -1.9}, "Al 3p": {"electrons_per_atom": 2.2, "centre_eV": -3.7, "lower_mark_eV": -8.1, "upper_mark_eV": -1.1}, "Sn 5s": {"electrons_per_atom": 1.2, "centre_eV": -8.26, "lower_mark_eV": -9.6, "upper_mark_eV": -4.5}, "Sn 5p": {"electrons_per_atom": 3.0, "centre_eV": -2.92, "lower_mark_eV": -5.8, "upper_mark_eV": -1.3}, "Si 3p": {"electrons_per_atom": 3.1, "centre_eV": -3.03, "lower_mark_eV": -5.6, "upper_mark_eV": -1.6}}, "states_at_the_fermi_level_per_eV_per_atom": 0.24, "mean_states_per_eV_per_atom_in_ranges_from_the_fermi_level": {"−1.5 to 0 eV": 0.38, "−0.3 to 0 eV": 0.21, "0 to 0.3 eV": 0.29, "0 to 1.5 eV": 0.51}, "shares_at_the_fermi_level_percent": {"Y 4d": 58, "Al 3p": 17, "Ir 5d": 9, "Sn 5p": 4, "Si 3p": 3, "the rest": 8}, "states_at_the_fermi_level_per_eV_per_atom_of_its_element": {"Y 4d": 0.42, "Ir 5d": 0.21, "Al 3p": 0.12, "Sn 5s": 0.008, "Sn 5p": 0.089, "Si 3p": 0.072}}, "ground_state": {"method": "r²SCAN", "program": "our DFT code", "energy_above_hull_meV_per_atom": 35, "magnetic_order": "none"}, "notes_on_the_results": {"notes": ["Within 1.5 eV of the Fermi level the density of states, per eV and atom and averaged over about 0.1 eV, is highest (0.79) at +1.45 eV. Within 1.5 eV of the Fermi level it is lowest (0.20) at −0.60 eV."]}, "run_times": {"this_property": ["Our DFT code, r²SCAN single point with density of states (9 atoms, 288 k-points, 1,815-point k-mesh for the density of states): 20 s on 16 vCPUs (AMD EPYC)."]}}